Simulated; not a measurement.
{"formula": "Ti2PdN", "space_group": "R3m", "property": "relaxed structure and formation energy", "method": {"name": "r²SCAN", "program": "dft", "known_error": "On compounds other than oxides and halides in our tests, it missed measured formation enthalpies by 0.06 eV per atom and volumes by 1.6% on average. Its competing phases and elements may have used any of our builds. Put on one zero, their energies agreed within 0.13 meV per atom in nine of ten, but about one magnetic run in fifty ended in another state."}, "notes": ["A learned potential took the relaxation's first steps, and DFT finished it. No distortion of lower symmetry was looked for, except any that an order of spins or orbitals brings, so the crystal may be unstable against one.", "The hull is built from a list of measured and predicted phases of these elements, in the same method. Most of those were relaxed by a learned potential and then loosely by DFT, which in a few left the potential's cell as it was.", "In our tests the cohesive energies of 22 transition metals missed by 0.4 eV per atom on average, and a compound carries its elements' errors in proportion.", "The states at the Fermi level are averaged over about 0.1 eV.", "A label such as Ti1 counts that element's sites, in the structure's order."], "caution": "Some of these results are doubtful; see the notes after them.", "structure": {"cell": {"a": 2.965, "c": 19.962}, "sites": [["Ti", "3a", 0, 0, 0], ["Ti", "3a", 0, 0, 0.2165], ["Pd", "3a", 0, 0, 0.4413], ["N", "3a", 0, 0, 0.6096]], "relaxed_in": "r²SCAN", "before_relaxation": {"source": "a calculated one from the Alexandria database", "space_group": "R3m", "cell": {"a": 2.984, "c": 20.1}, "sites": [["Ti", "3a", 0, 0, 0], ["Ti", "3a", 0, 0, 0.2173], ["Pd", "3a", 0, 0, 0.4418], ["N", "3a", 0, 0, 0.6098]]}}, "values": {"formation_energy_eV_per_atom": -1.227, "energy_above_hull_meV_per_atom": 69, "cohesive_energy_eV_per_atom": 5.79, "band_gap_eV": 0.0, "states_at_fermi_level_per_eV_per_atom": 0.75, "unenhanced_sommerfeld_coefficient_mJ_per_K2_per_mol_of_atoms": 1.76, "density_g_per_cm3": 7.09, "volume_Å3_per_atom": 12.67, "magnetic_order": "ferromagnetic", "kind_of_order_is_decided_in_this_method": false, "net_moment_μB_per_formula_unit": 0.2, "dimensions_of_bonding": 3, "is_polar": true, "nearest_neighbours_Å": {"Ti–N": 2.06, "Ti–Pd": 2.75}, "neighbours": {"Ti1": "3 N at 2.06 Å, 3 Pd at 2.75 Å and 9 Ti (3 at 2.89 and 6 at 2.97 Å)", "Ti2": "3 N at 2.09 Å, 3 Pd at 2.76 Å and 9 Ti (3 at 2.89 and 6 at 2.97 Å)", "Pd": "6 Ti (3 at 2.75 and 3 at 2.76 Å) and 6 Pd at 2.97 Å", "N": "6 Ti (3 at 2.06 and 3 at 2.09 Å) [NTi₆ octahedron]"}, "lowest_mixture_of_other_formulas": [{"formula": "Ti6N5", "space_group": "C2/m", "share_of_atoms": 0.423, "formation_energy_eV_per_atom": -1.854, "structure_is_from": "Alexandria"}, {"formula": "Ti3PdN", "space_group": "Imma", "share_of_atoms": 0.288, "formation_energy_eV_per_atom": -1.123, "structure_is_from": "Alexandria"}, {"formula": "TiPd2", "space_group": "Immm", "share_of_atoms": 0.288, "formation_energy_eV_per_atom": -0.649, "structure_is_from": "the Materials Project"}], "energy_above_that_mixture_meV_per_atom": 69}, "notes_on_the_results": {"notes": ["Through its 3 N, each Ti shares edges with 3 Ti, and corners with 9 Ti (Ti–N–Ti 91 to 179°). That count leaves out Pd.", "The formation energy is relative to ω-Ti (lower in r²SCAN than its usual form), fcc Pd (ferromagnetic in r²SCAN, unlike the real metal; the moments lower that metal by about 10 meV per Pd atom) and N₂ molecules.", "Another structure of this formula, one from Alexandria in space group Cmcm, lies 46 meV per atom below the crystal. That structure has a formation energy of −1.273 eV per atom and 12.7 Å³ per atom, and is listed with 8 atoms in its primitive cell. On its own mesh of k-points, that structure's gap is zero in r²SCAN.", "The magnetic order is undecided, since the lowest states are too close to rank with confidence. DFT often gives a metal weak moments that the real one lacks, so this one's may not be real."]}, "run_times": {"relaxation_and_ground_state": ["The learned potential PET-MAD, first guess at the structure, which DFT may not use (4 atoms): 9 s on 4 vCPUs (AMD EPYC).", "r²SCAN single point, 6 runs: from 6 s (4 atoms, 256 k-points, spin-polarised) to 32 s (8 atoms, 361 k-points, spin-polarised, light settings) on 4 vCPUs (Intel Xeon), summing to 68 s.", "r²SCAN single point, 2 runs (8 atoms, 392 k-points, spin-polarised, light settings): 11 to 18 s each on 16 vCPUs (Intel Xeon).", "r²SCAN relaxation (4 atoms, 800 k-points, spin-polarised, 5 steps): 23 s on 4 vCPUs (Intel Xeon).", "r²SCAN relaxation, 2 runs (4 atoms, 5,324 k-points, 6 steps): 21 s and 46 s (spin-polarised) on 16 vCPUs (Intel Xeon).", "r²SCAN single point with band energies (4 atoms, 5,324 k-points, bands at 438 k-points, spin-polarised): 31 s on 16 vCPUs (Intel Xeon).", "Together these used 41 vCPU-minutes."]}}